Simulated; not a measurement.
{"material": "amorphous In₁₆Se₇₃S₁₁", "nominal_atomic_percent": {"In": 16.0, "S": 11.0, "Se": 73.0}, "how_its_cells_were_made": "A learned potential (a NEP) cooled 6 melts of about 100 atoms (starting temperature 1200 K) at 0.7 to 2.1 K/ps, under 0.3 GPa, and another, PET-MAD, annealed them. VASP, in r²SCAN+rVV10 without spin, then relaxed each glass's atoms and volume at 0 K. The melts were cooled under a load, which was chosen to bring six trial glasses near their measured densities. So fast a quench leaves more disorder than a real glass has, and the composition may really crystallise or unmix.", "cell": "Number 4 of 5. One cell's values scatter about the glass's.", "atoms_in_the_cell": {"In": 16, "S": 11, "Se": 73}, "structure": {"method": "A learned potential's quench, last relaxed in r²SCAN+rVV10 by our DFT code.", "cubic_cell_side_angstrom": 14.357, "positions_angstrom": {"In": [[12.53, 9.77, 10.93], [13.67, 6.48, 8.77], [6.34, 7.73, 8.55], [11.54, 6.75, 12.4], [0.55, 3.88, 5.18], [6.99, 8.67, 4.65], [11.28, 13.33, 9.13], [6.59, 11.79, 8.77], [3.58, 3.9, 2.38], [9.0, 5.23, 9.3], [11.6, 2.56, 6.73], [10.62, 5.87, 5.81], [0.61, 7.5, 11.96], [8.62, 8.77, 11.13], [2.89, 6.28, 6.47], [6.53, 4.61, 6.57]], "S": [[5.1, 3.53, 10.81], [9.93, 10.05, 3.42], [4.74, 5.77, 8.07], [7.78, 3.16, 8.56], [8.25, 6.5, 7.19], [13.36, 2.51, 9.89], [5.21, 2.4, 3.84], [0.35, 13.66, 13.98], [5.74, 6.37, 4.69], [3.78, 2.89, 9.39], [0.69, 12.21, 7.15]], "Se": [[5.33, 7.52, 1.5], [1.21, 13.39, 2.9], [6.09, 9.92, 12.1], [13.08, 8.71, 13.33], [10.37, 0.96, 3.98], [14.06, 10.12, 3.23], [8.55, 3.83, 4.91], [13.69, 5.36, 11.24], [1.0, 13.17, 9.22], [9.92, 10.27, 14.09], [7.94, 13.21, 14.14], [2.82, 11.99, 10.51], [4.51, 8.77, 10.65], [4.5, 11.21, 7.33], [6.94, 2.37, 10.46], [14.13, 7.53, 5.14], [1.91, 2.24, 12.72], [11.38, 12.42, 6.72], [0.78, 3.43, 0.04], [4.17, 6.83, 11.97], [1.41, 2.37, 2.03], [2.23, 5.5, 3.98], [10.08, 13.82, 13.28], [10.06, 10.98, 11.85], [6.45, 0.49, 13.46], [7.03, 9.03, 2.06], [4.67, 2.8, 5.99], [10.92, 7.78, 10.02], [8.11, 9.73, 8.69], [5.02, 9.05, 6.49], [13.18, 12.31, 10.62], [12.4, 7.81, 6.74], [12.37, 3.84, 4.61], [3.88, 0.6, 3.36], [12.36, 0.49, 1.8], [0.39, 0.52, 12.15], [9.27, 8.03, 13.68], [8.16, 12.57, 4.21], [2.07, 10.96, 12.44], [12.11, 2.03, 11.65], [10.27, 4.76, 13.46], [11.31, 4.7, 8.18], [6.38, 4.18, 14.14], [7.34, 6.43, 10.85], [6.14, 5.6, 2.61], [1.68, 8.56, 6.05], [6.0, 11.97, 3.68], [1.03, 4.77, 7.69], [0.46, 8.77, 9.68], [8.56, 0.15, 2.81], [13.25, 11.01, 7.11], [4.02, 4.31, 14.15], [7.84, 13.89, 7.99], [9.04, 14.18, 10.02], [4.58, 13.39, 4.96], [2.61, 7.6, 13.53], [10.76, 1.31, 0.14], [3.24, 13.99, 8.15], [11.67, 12.7, 2.38], [2.3, 12.64, 14.05], [5.79, 12.08, 11.3], [10.03, 3.32, 11.63], [11.22, 8.29, 2.88], [9.14, 1.8, 5.94], [12.97, 0.98, 8.27], [6.82, 2.16, 0.83], [1.27, 1.45, 5.77], [1.75, 11.35, 3.82], [9.85, 6.5, 3.4], [9.23, 9.69, 5.49], [13.17, 11.14, 1.37], [3.69, 0.75, 10.13], [14.19, 0.11, 4.54]]}}, "density": {"method": "The volume that VASP's r²SCAN+rVV10 gave after the learned potential's quench.", "known_error": "It was about 4% under the measured density in 32 chalcogenide glasses and films.", "g_per_cm3": 4.46}, "thermal_conductivity": {"method": "Calculated by the harmonic theory of Allen and Feldman, in r²SCAN+rVV10 without spin, by our plane-wave PAW DFT code. That relaxed the cell's atoms again at its volume, to 0.003 eV/Å, and found its force constants by perturbation theory, at 300 eV and Γ. They were interpolated to 4×4×4 wavevectors, with the long-ranged forces of the Born charges. A mode's diffusivity sums its couplings to the others by the heat flux, and we gave that sum's delta function a Gaussian's standard deviation of 0.39 meV, which is four spacings of the lower half of the modes. The modes have Bose–Einstein statistics, and the structure is frozen at every temperature. Anharmonicity, the long free paths of sound waves, any electrons' heat and a film's interfaces are left out.", "known_error": "It usually reads low, and it failed its check on changes. For about 35 chalcogenide glasses and films at room temperature, it gave a median of about 0.75 of the measured value, and 0.6 to 1.15 for eight in ten. Most bulk selenides read about 0.7, as did Ge₂Sb₂Te₅, the best-measured film, while one laboratory's films and two Te-rich glasses mostly read high. It followed the changes among bulk Ge–Ga–Se glasses, but among like tellurides it did worse than assuming none. Other temperatures are unchecked, and many such glasses soften or crystallise below 600 K.", "at_300_k_w_per_m_k": 0.141, "along_x_y_and_z_at_300_k_w_per_m_k": [0.155, 0.158, 0.109], "by_temperature_w_per_m_k": {"100 K": 0.129, "150 K": 0.136, "200 K": 0.139, "250 K": 0.14, "300 K": 0.141, "400 K": 0.142, "500 K": 0.142, "600 K": 0.142}}, "dielectric_response": {"method": "Perturbation theory in r²SCAN+rVV10 by our DFT code, on one shifted k-point, with the ions' part from the harmonic modes at Γ. One soft mode can dominate that part in a cell.", "known_error": "These weren't checked against measurements, and defect levels in a quenched cell's gap can inflate them. In 99 chalcogenide cells the electronic constant was a median 6% above that of a method in VASP, and the static one 9%.", "electronic_dielectric_constant": 7.58, "static_dielectric_constant": 12.5, "mean_born_charges_e": {"In": 2.99, "S": -0.98, "Se": -0.51}}, "notes_on_the_results": {"remarks": ["1 of the 6 melts showed Bragg peaks at first, and ended amorphous only when cooled again, faster.", "One melt gave no relaxation. The relaxation stalled."]}, "run_times": ["r²SCAN+rVV10 relaxation, perturbation theory with a field and Allen–Feldman sums in our DFT code (100 atoms): 952 s on 16 vCPUs (AMD EPYC)."]}